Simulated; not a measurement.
{"formula": "Na2LiPuCl6", "space_group": "R3", "property": "refractive index and optical absorption", "method": {"name": "r²SCAN+rVV10 by independent particles, moved to HSE06's gap, without excitons, local fields, phonons or spin–orbit coupling", "program": "dft", "known_error": "We have no test on magnets, and in our tests on 54 other crystals with direct gaps over 1.2 eV, it missed the refractive index measured below the gap by 3% on average."}, "notes": ["Spin–orbit coupling, which is left out, splits a partly filled f shell, and may change the gap and this spectrum markedly.", "The onsets share the error of HSE06's gap. We have no test on such magnets, and in our tests on four magnetic dioxides of actinides HSE06 missed the measured gap by 0.3 eV on average.", "Coordinates of k are in the reciprocal axes of the conventional cell.", "The remaining notes are on the crystal's structure and ground state.", "A partly filled 5f shell has several states in r²SCAN, and a calculation can end in one that is up to 0.1 eV per atom above the lowest, with another gap and another ranking of the magnetic orders.", "r²SCAN puts the filled 5f levels of plutonium too high and the empty ones too low, so the real gap may be much wider than r²SCAN's, as it was by 1.5 to 2 eV in our tests of three dioxides.", "With spin–orbit coupling a gap in r²SCAN+rVV10 is usually too narrow, so it needn't be nearer the real one than the gap without.", "r²SCAN+rVV10 can choose the wrong magnetic order, or give one to a crystal that really has none."], "caution": "Some of these results are doubtful; see the notes after them.", "structure": {"cell": {"a": 6.827, "c": 18.342}, "sites": [["Na", "3a", 0, 0, 0], ["Na", "3a", 0, 0, 0.4979], ["Li", "3a", 0, 0, 0.2022], ["Pu", "3a", 0, 0, 0.6974], ["Cl", "9b", 0.0348, 0.6929, 0.2698], ["Cl", "9b", 0.0436, 0.3581, 0.7737]], "relaxed_in": "r²SCAN+rVV10", "starting_structure": "a calculated one from the Alexandria database"}, "values": {"refractive_index_at_long_wavelengths": 1.64, "electronic_permittivity": 2.69, "refractive_index_at_589_nm": 1.66, "birefringence_at_long_wavelengths": 0.009, "birefringence_at_589_nm": 0.01, "abbe_number": 53, "onset_of_direct_absorption_at_1_per_μm_eV": 6.03, "onset_above_band_gap_eV": 2.33, "onset_of_direct_absorption_at_10_per_μm_eV": 6.28, "direct_absorption_at_589_nm_per_μm": 0, "efficiency_of_an_ideal_solar_cell_0.5_μm_thick_by_direct_absorption_percent": 0.1}, "ground_state": {"method": "r²SCAN+rVV10", "program": "dft", "energy_above_hull_meV_per_atom": 47, "magnetic_order": "ferromagnetic", "kind_of_order_is_decided_in_this_method": false}, "notes_on_the_results": {"notes": ["Every transition is moved up by 2.57 eV, which makes the least direct gap 3.71 eV, as in HSE06. That is also its band gap, to within 0.02 eV.", "The transition across r²SCAN+rVV10's least direct gap, at the zone-boundary point k = (0.5, 0, 0.5), is forbidden or nearly so: its Kane energy 2|p|²/m is under 0.01 eV. No transition at that point up to 3.0 eV higher has a mean Kane energy of 1 eV.", "Direct absorption that is under 1 per μm, but can still matter in a thick piece, begins at the least direct gap of 3.71 eV.", "Some polarisation reaches 1 per μm at 4.00 eV, but from 4.06 to 6.01 eV none does, and only at 6.06 eV do they all. By axis, it is first reached at 6.03 eV across c and 4.00 eV along c. In between, the strongest absorption falls back to 0.00 per μm, at 4.83 eV.", "Up to 11 eV, the mean ε₂, smoothed by 0.1 eV, has peaks of 1.4 at 6.5 eV, 2.9 at 9.2 eV and 3.3 at 10.1 eV.", "The shift exceeds the gap that it corrects, so the strength of the absorption near the edge is uncertain. Where that absorption is strong, the index is uncertain too, even at long wavelengths. In a magnet one shift for all transitions is crude, and those within an ion's own shell, which colour many such crystals, are missing. Its magnetic order, with its orbitals, has less symmetry than the given structure, and so adds to any difference between polarisations. Domains, or warmth, would average that part out. With Pu, spin–orbit coupling could lower the edge by anything from almost nothing to about 1.2 eV, and no value from this spectrum is corrected for that. If p, d or f levels of Pu form a band edge, spin–orbit coupling mixes them, which can brighten a weak or forbidden transition, though not one that parity forbids, and can shrink the spread between polarisations. r²SCAN+rVV10 misplaces the f levels of Pu, so the transitions from or to them are unreliable.", "A weaker band lies below the main absorption, and the onset at 1 per μm may be either's.", "The remaining notes are on the crystal's structure and ground state.", "The ground state's moments on plutonium are the spins alone, without the orbital moments that spin–orbit coupling brings. The real moments on plutonium, and their order, may be quite different, or they may vanish.", "The magnetic order is undecided, since the lowest states are too close to rank with confidence.", "A distortion to a lower symmetry strains the crystal by up to 0.2% and shifts atoms by up to 0.02 Å, which is averaged out in the structure that is given."]}, "run_times": {"this_property": ["HSE06 single point with band energies, 2 runs (10 atoms, 3×3×3 k-mesh, bands at 7 k-points, spin-polarised): 5.8 to 8.3 min each on 16 vCPUs (Intel Xeon).", "PBEsol+U single point, 2 runs (10 atoms, 12 k-points, spin-polarised): 18 to 82 s each on 4 vCPUs (Intel Xeon).", "PBEsol+U search for the lowest filling of the orbitals (10 atoms, 12 k-points, spin-polarised, light settings): 63 s on 4 vCPUs (Intel Xeon).", "r²SCAN+rVV10 single point with independent-particle optics, 2 runs (10 atoms, 180 k-points, spin-polarised): 7.4 min (1 k-point for the optics, 28 empty bands) and 17 min (58 empty bands, k·p interpolation between the k-points) on 16 vCPUs (Intel Xeon).", "Together these used 10 vCPU-hours."]}}